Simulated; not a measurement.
{"formula": "LaRhO3", "space_group": "Pnma", "property": "quasiparticle band gap", "method": {"name": "G₀W₀ from r²SCAN, without phonons or spin–orbit coupling, but for the values that name the coupling", "program": "dft", "known_error": "In our tests on nine compounds of Fe, Co, Ni, Ru or Pt without moments, whose gaps are under 3 eV, G₀W₀ from r²SCAN missed the measured gap by 0.25 eV on average, and was usually too wide."}, "notes": ["For the gap with spin–orbit coupling, each band edge is moved as the coupling moves it in r²SCAN.", "The DFT code gives the quasiparticle levels, and our own scripts extrapolate them in plane waves and k-points and interpolate them onto a denser mesh of k-points.", "Coordinates of k are in the reciprocal axes of the conventional cell."], "caution": "Some of these results are doubtful; see the notes after them.", "structure": {"cell": {"a": 5.751, "b": 7.904, "c": 5.516}, "sites": [["La", "4c", 0.0616, 0.25, 0.4843], ["Rh", "4a", 0, 0, 0], ["O", "4c", 0.4759, 0.25, 0.5966], ["O", "8d", 0.2004, 0.5493, 0.6951]], "relaxed_in": "r²SCAN", "starting_structure": "a measured one from the Crystallography Open Database"}, "values": {"band_gap_eV": 1.61, "gap_type": "direct, or nearly so", "valence_top_at": "Γ", "conduction_bottom_at": "Γ", "least_direct_gap_eV": 1.61, "numerical_error_eV": 0.06, "quasiparticle_weight_at_valence_top": 0.7, "quasiparticle_weight_at_conduction_bottom": 0.71, "gap_between_the_same_states_in_r²SCAN_eV": 0.86, "gap_between_the_same_states_with_bare_exchange_eV": 9.4, "band_gap_with_spin_orbit_eV": 1.61, "least_direct_gap_with_spin_orbit_eV": 1.61}, "measured": ["Measured: band gap 1.6 eV (perovskite, approximate value).", "Measured: band gap 1.35 eV."], "ground_state": {"method": "r²SCAN", "program": "dft", "energy_above_hull_meV_per_atom": 0, "band_gap_eV": 0.84, "magnetic_order": "none"}, "notes_on_the_results": {"notes": ["Other k-points, in another valley or along a flat band, lie so near an edge in energy that whether the gap is direct is too close to tell. Taken at face value, the conduction band is about as high at the zone-boundary point k = (0, 0.5, 0) as at Γ.", "On 64 k-points, with the screening and the empty bands cut off at 100 eV, G₀W₀'s gap is an unconverged 1.49 eV. Extrapolating the mesh, from 32 and 64 points, changes that by 0.00 eV. Extrapolating the basis, by runs with harder PAW files and cutoffs of up to 260 eV on a coarser mesh, and by a remainder that is fitted to higher cutoffs in small cells, changes it by +0.13 eV. The numerical error is about ±0.06 eV, mostly from the basis.", "Spin–orbit coupling changes r²SCAN's gap by under 0.02 eV.", "The remaining notes are on the crystal's structure and ground state.", "Learned potentials relaxed some other structures of this formula and put them higher, and DFT didn't calculate them, so one may still be lower."]}, "run_times": {"this_property": ["G₀W₀@r²SCAN quasiparticle energies with their ground state, 2 runs (20 atoms): 47 s (2 k-points, 2,479 bands, 260 eV screening cutoff) and 62 s (32 k-points, 661 bands, 100 eV screening cutoff) on 16 vCPUs (AMD EPYC).", "G₀W₀@r²SCAN quasiparticle energies with their ground state (20 atoms, 64 k-points, 661 bands, 100 eV screening cutoff): 85 s on 60 vCPUs (AMD EPYC).", "G₀W₀@r²SCAN quasiparticle energies with their ground state, 3 runs (20 atoms, 2 k-points): from 21 s (661 bands, 100 eV screening cutoff) to 65 s (1,299 bands, 165 eV screening cutoff) on 4 vCPUs (Intel Xeon), summing to 2.0 min.", "r²SCAN single point with band energies (20 atoms, 96 k-points, bands at 16 k-points): 14 s on 4 vCPUs (AMD EPYC).", "r²SCAN+SOC single point with band energies (20 atoms, 72 k-points, with a search for the band edges over many further k-points): 39 s on 16 vCPUs (AMD EPYC).", "Together these used 2.2 vCPU-hours."]}}